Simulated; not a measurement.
{"formula": "Li6Nb2O7", "space_group": "P-1", "property": "point defect", "of": {"defect": "O vacancy", "site": ["O", "2i", 0.0015, 0.4837, 0.2298]}, "method": {"name": "r²SCAN supercell at one k-point, searched from several starting structures in PBEsol, corrected for its size, and set against HSE06's band edges", "program": "VASP 6.6.1, with our DFT code for the band edges and the permittivity, and pydefect 0.10.1 for the correction", "known_error": "Seven anion vacancies' levels were 0.6 eV from measured ones on average; formation energies were 0.5 eV off for Schottky and Frenkel pairs, nearly all in halides, and a like calculation of neutral oxygen vacancies was 0.8 eV off."}, "caution": "Some of these results are doubtful; see the notes after them.", "values": {"host_band_gap_eV": 1.29, "stable_charges": [2, 0, -1], "further_charges_may_be_stable": true, "transition_levels": [{"charges": "+2/0", "above_valence_band_eV": 0.64, "below_conduction_band_eV": 0.65}, {"charges": "0/-1", "above_valence_band_eV": 1.03, "below_conduction_band_eV": 0.26}], "formation_energy_with_fermi_level_at_valence_band_top_eV": {"+2": 0.13, "0": 1.4, "-1": 2.42, "-2": 4.43}, "formation_energy_with_fermi_level_in_mid_gap_eV": 1.4, "growth_for_these_energies": {"favours_the_defect": "most", "chemical_potentials_from_elements_at_0_K_eV": {"O": -4.77}, "in_equilibrium_with": ["the phases into which the crystal would decompose, in its place", "solid Li₂O from the Materials Project", "solid Li₈Nb₂O₉ from the Materials Project", "solid LiNbO₂ from the Materials Project"]}, "unpaired_electrons": {"+2": 0, "0": 0, "-1": 1}, "capture_of_a_carrier": {"charge_before": -1, "captures": "hole", "zero_phonon_line_eV": 1.03, "relaxation_energy_eV": 0.72, "mean_phonon_energy_meV": 59, "huang_rhys_factor": 12.2, "classical_barrier_to_nonradiative_capture_eV": 0.03, "emission_peak_if_radiative_eV": null, "emission_width_at_300_K_eV": null}}, "structure": {"cell": {"a": 5.154, "b": 5.253, "c": 5.937, "alpha": 85.35, "beta": 70.21, "gamma": 76.77}, "sites": [["Li", "2i", 0.2507, 0.5789, 0.4518], ["Li", "2i", 0.2565, 0.1155, 0.1548], ["Li", "2i", 0.3135, 0.1348, 0.688], ["Nb", "2i", 0.2732, 0.6286, 0.9397], ["O", "1a", 0, 0, 0], ["O", "2i", 0.0015, 0.4837, 0.2298], ["O", "2i", 0.4698, 0.7561, 0.1458], ["O", "2i", 0.4877, 0.7522, 0.6389]], "relaxed_in": "r²SCAN", "starting_structure": "a calculated one from the Open Quantum Materials Database"}, "ground_state": {"method": "r²SCAN", "program": "our DFT code", "energy_above_hull_meV_per_atom": 66, "magnetic_order": "none"}, "notes_on_the_results": {"notes": ["By its imaginary polar vibration the perfect crystal would distort at 0 K, and these numbers are for the undistorted form.", "Charges from +2 to −2 were calculated, in a supercell of 90 atoms whose images lie 9.6 Å apart. There, at one mean-value k-point, away from Γ, VASP relaxed 14 defect structures with PBEsol, and then, with r²SCAN, the best at each charge that the defect held. A relaxation stops, often at its first step in the second functional, once it is predicted to gain under 4 meV more in the first or 8 meV in the second, and that gain is counted. One that runs out of steps may have up to 50 meV left. The size correction (after Kumagai and Oba) uses a static permittivity taken as 13 to over 200 by axis. In our DFT code's perturbation theory with r²SCAN a polar vibration is imaginary, at 50i cm⁻¹, so the crystal has no static permittivity of its own, and that vibration is taken as real and very soft. Of three sites it is on the one that is lowest at a charge of 0, by 0.28 and 0.66 eV in PBEsol. Its other charges were started only there, and on another site its levels may differ. Of the four sites that O has, only three were calculated.", "Aligned by the mean electrostatic potential, HSE06's valence-band top lies 0.53 eV below r²SCAN's, and its conduction-band bottom 0.34 eV above r²SCAN's, whose gap is 0.42 eV with the supercell's settings. Unless it is said below, a deep level stays put while those edges move, so its depth changes by that edge's shift.", "The level (+2/0) is where those two charges cross, but the charge +1 may be stable between them, since its electron might trap itself in so polar a crystal, and no distortion that would trap it was calculated. The charge of 0 may not be stable at all, since the state at a charge of +1 may lie lower.", "At a charge of 0, its 4 nearest Li (at first 1.95 to 2.28 Å away) move about 0.15 Å outwards, and its 2 nearest Nb (at first 2.04 to 2.19 Å away) move about 0.05 Å inwards. At a charge of −1, with one unpaired electron and 50% of the atoms' spin on one Nb, its 4 nearest Li (at first 1.95 to 2.28 Å away) move about 0.1 Å outwards, and its 2 nearest Nb (at first 2.04 to 2.19 Å away) move about 0.1 Å inwards. At a charge of +2, its 4 nearest Li (at first 1.95 to 2.28 Å away) move about 0.1 Å outwards, and its 2 nearest Nb (at first 2.04 to 2.19 Å away) move about 0.05 Å inwards.", "These energies put the crystal 66 meV per atom above its competing phases of other formulas, so it is taken as level with them, which narrows the chemical potentials' range or fixes them.", "At a charge of −1 the defect can capture a hole from the valence-band top, which frees 1.03 eV. The atoms then move, by 2.0 amu^½ Å in mass-weighted distance, and give 0.72 eV to phonons, so the emission peaks at 0.31 eV. Of that relaxation, 0.34 eV is the correction for the cell's size, mostly for the ions' polarisation beyond it. The motion and its forces are only those within the cell. By the forces that set off that motion, the phonons' mean energy is 59 meV, and so the Huang–Rhys factor is 12. That makes the band 0.48 eV wide at half its height in the cold, and 0.54 eV at 300 K. The two states' parabolas cross 0.03 eV up, which is the classical barrier to capture without light. Any error in HSE06's gap passes into these energies. Stiff modes rule the phonons' mean energy, so the Huang–Rhys factor is a lower bound. By these energies so much of what the capture frees goes to phonons that it would hardly give light, so its peak and width are only for information. In our tests in GaN, this method's emission peaks were 0.15 to 0.9 eV too low.", "These further numbers aren't settled. A state at a charge of +1 isn't counted, since a carrier might trap itself more deeply. If it is counted, then by r²SCAN's own states, at +2, +1, 0, −1 and −2, the metastable (+2/+1) lies 0.60 eV below the conduction-band bottom.", "O₂ is taken as no richer than at 1000 K and 1 bar, and all else is at 0 K. No growth is in equilibrium with so unstable a crystal. Its own atoms' chemical potentials are on average 0.07 eV higher than those that are used, and one element's may be many times that, which would shift the formation energies, but not the levels.", "At a charge of −2, where it isn't stable, the last carriers may be the band's own, which only so small a cell holds near the defect. The level (0/−1) lies inside r²SCAN's own conduction band, and would leave the gap if it moved with that edge to HSE06's.", "The remaining notes are on the crystal's structure and ground state.", "In r²SCAN, a gap as narrow as this crystal's is often half the real one, or less."]}, "run_times": {"this_property": ["Our DFT code, r²SCAN single point (15 atoms, 72 k-points): 6 s on 4 vCPUs (AMD EPYC).", "Our DFT code, HSE06 single point with band energies (15 atoms, 120 k-points, bands at 3 k-points): 2.5 min on 16 vCPUs (AMD EPYC).", "Our DFT code, r²SCAN single point with band energies (15 atoms, 144 k-points, bands at 4 k-points): 20 s on 4 vCPUs (Intel Xeon 6975P-C).", "Our DFT code, r²SCAN DFPT Γ-point phonons, permittivity and Born charges with their ground state (15 atoms, 280 k-points, further k-points of its own for the field's response): 3.1 min on 16 vCPUs (AMD EPYC).", "pydefect, finite-size charge corrections, 15 runs: 3 to 5 s each on 4 vCPUs, summing to 55 s.", "Its runs, timed or not, include those on the perfect crystal, and any on an element, but not those behind its hull of competing phases."]}}